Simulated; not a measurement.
{"formula": "Ho2O2S", "space_group": "P-3m1", "property": "infrared spectrum", "method": {"name": "r²SCAN, from the harmonic vibrations at Γ and the Born charges", "program": "our DFT code", "known_error": "In our tests of r²SCAN on 200 measured infrared and Raman lines of 41 crystals, half of the frequencies were within 1.6% and nine in ten within 7%, soft ones worst, but no intensity was compared with a measurement; none of those tests used our PAW files with 4f in the core."}, "notes": ["By symmetry, the optical modes are 2A1g + 2Eg, seen in Raman spectra alone; and 2A2u + 2Eu, seen in infrared spectra alone.", "Only a few kinds of bond are examined in naming a mode's motion, so it may also stretch others.", "The lines are at their harmonic, transverse frequencies. Stability away from Γ wasn't calculated. Intensities are areas, averaged over directions and for a mole of the formula as it's written. A relative one has the largest as 100, and is null where symmetry forbids the line. Brackets give the direction of the field that is absorbed. Only the main shares of the kinetic energy are given.", "The remaining notes are on the crystal's structure and ground state.", "Ho is calculated as trivalent, with its 4f electrons held in the core, so their moment and levels are left out. Its PAW file is pslibrary's, regenerated with an added f projector that was set by agreement with VASP.", "The gap in r²SCAN is usually too narrow, but the 4f levels that are left out, above all Pr's and Tb's, can really lie inside a wide gap, and make the real one narrower still."], "caution": "The crystal's structure or ground state is in some doubt; see the notes after the results.", "values": {"infrared_active_lines": 4, "strongest_line_cm-1": 383, "its_intensity_km_per_mol": 1714, "total_intensity_km_per_mol": 3521, "highest_polar_longitudinal_frequency_cm-1": 563, "lines": [{"frequency_cm-1": 107, "symmetry": "Eg", "relative_intensity": null, "raman_active": true, "kinetic_energy": "Ho 98%"}, {"frequency_cm-1": 194, "symmetry": "A1g", "relative_intensity": null, "raman_active": true, "kinetic_energy": "Ho 99%"}, {"frequency_cm-1": 206, "symmetry": "Eu (⊥ c)", "relative_intensity": 33, "raman_active": false, "kinetic_energy": "S 90%"}, {"frequency_cm-1": 250, "symmetry": "A2u (∥ c)", "relative_intensity": 40, "raman_active": false, "kinetic_energy": "S 74%"}, {"frequency_cm-1": 383, "symmetry": "Eu (⊥ c)", "relative_intensity": 100, "raman_active": false, "kinetic_energy": "O 92%", "motion": "stretches Ho–O"}, {"frequency_cm-1": 452, "symmetry": "A2u (∥ c)", "relative_intensity": 32, "raman_active": false, "kinetic_energy": "O 80%, S 18%", "motion": "stretches Ho–O"}, {"frequency_cm-1": 454, "symmetry": "Eg", "relative_intensity": null, "raman_active": true, "kinetic_energy": "O 98%", "motion": "stretches Ho–O"}, {"frequency_cm-1": 482, "symmetry": "A1g", "relative_intensity": null, "raman_active": true, "kinetic_energy": "O 99%", "motion": "stretches Ho–O"}]}, "structure": {"cell": {"a": 3.761, "c": 6.551}, "sites": [["Ho", "2d", "1/3", "2/3", 0.2834], ["O", "2d", "1/3", "2/3", 0.6289], ["S", "1a", 0, 0, 0]], "relaxed_in": "r²SCAN", "starting_structure": "a calculated one from the Materials Project"}, "ground_state": {"method": "r²SCAN", "program": "our DFT code", "energy_above_hull_meV_per_atom": 0, "magnetic_order_without_4f_moments": "none"}, "notes_on_the_results": {"notes": ["The Born charges, as means over directions and each element's atoms, are 3.76 for Ho, −2.65 for O and −2.22 for S.", "The remaining notes are on the crystal's structure and ground state.", "Learned potentials relaxed some other structures of this formula and put them higher, and DFT didn't calculate them, so one may still be lower."]}, "run_times": {"this_property": ["Our DFT code, r²SCAN DFPT Γ-point phonons, permittivity and Born charges with their ground state (5 atoms, 144 k-points, 144-point k-mesh for the field's response in a reduced basis, 400-point k-mesh for the sum of the electric susceptibility): 82 s on 4 vCPUs (AMD EPYC)."]}}